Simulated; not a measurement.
{"fragment": "C2H6", "formula": "C2H6", "face": "CoSi₂(111)", "about": "Part of a network of reactions for the thermal atomic layer deposition of CoSi2 on itself. The slab was cut from the crystal at rev-vdW-DF2's lattice (a = 5.349 Å), and is 10.7 Å thick, with its lowest 50% of atoms held and Si outermost. In rev-vdW-DF2 it had the lowest surface energy of 18 endings of 9 low-index faces that aren't polar, each in its smallest cell, at chemical potentials midway between those of the film's equilibria with its two neighbouring solids. In rev-vdW-DF2's tests of this slab with Cl, CO and an adatom, a finer k-mesh than the energies' moved an energy of adsorption by up to 0.02 eV (1.6%), a wider cell (where the site was the same) by 0.01 eV (1.2%), and more held layers by 0.09 eV (7.5%), where the percentages are of those energies' mean size.", "method": "Plane-wave PAW DFT. rev-vdW-DF2 made the structures and vibrations, from starts that learned potentials proposed, and r²SCAN+rVV10, optB88-vdW and RPBE are single points on those structures. optB88-vdW is close kin to rev-vdW-DF2, so their agreement shows little, and RPBE has no dispersion, so it binds large fragments too weakly. A star marks what is adsorbed. Each fragment is alone in its cell on a clean face, where a film that grows is crowded and rough. Energies are electronic, with no zero-point energy unless they say so. The slab is Co36Si72, with its lowest 54 atoms held, in a cell of 1.12 nm² by 27.5 Å, with a dipole correction. Its k-mesh is 2×2 shifted for structures and 3×3 shifted for energies, which are extrapolated from a Gaussian smearing of 0.2 eV. Each energy had a search for lower electronic states. rev-vdW-DF2's also tested for a magnet, and the other methods have spin only where it found one. Free molecules and solids were relaxed in rev-vdW-DF2 too, in cells and meshes of their own, and each method has one cutoff for them and the slab. Atoms count as bonded within 1.22 times the sum of their covalent radii plus 0.1 Å, and hollows of different stacking aren't told apart. Wavenumbers are with the slab held still, so by the reduced mass the stretch of a bond to one of its atoms is too low, by up to about half where that atom is much the lighter.", "search": "The learned potential PET-MAD relaxed 40 starts, which were made by docking it at random sites. It then tried 16 changes to the lowest. Another learned potential relaxed 96 more starts. DFT relaxed 5 of the proposed structures.", "known_errors": ["Against 9 binding energies of H, O and small molecules on Ru, Rh and Ir, derived from measurements, the mean absolute error was 0.33 eV (29% of the mean size) in rev-vdW-DF2, 0.49 (43%) in r²SCAN+rVV10, 0.33 (29%) in optB88-vdW and 0.29 (25%) in RPBE. In rev-vdW-DF2, all of them were too strong. RPBE's error is mostly that of NH₃ and two alkanes, which it binds too weakly or not at all. In rev-vdW-DF2, 7 differences between them of over 0.2 eV (0.61 on average) were 25% off, and 100% had the right sign. So rev-vdW-DF2 missed our pass mark (0.2 eV and 25%, with differences under 50% off and 85% right in sign). Trends between faces are barely tested. No measured case had a halogen, a precursor or a large ligand, or was on Mo or a compound.", "A random 75 early fragments were searched again, about three times as hard and from another seed. In rev-vdW-DF2 that found a state over 0.1 eV lower (3% of a mean formation energy) in 6 of them, by at most 0.8 eV. The larger ones among them had had about 50 to 65 starts on PET-MAD, where later ones have 112."], "adsorption_energy_eV": {"reaction": "C2H6(g) → C2H6*", "rev-vdW-DF2": -0.2, "r²SCAN+rVV10": -0.21, "optB88-vdW": -0.26, "RPBE": 0.1, "range": "0.36 eV, 187% of their mean size (0.06 eV without RPBE)", "signs": "differ, but only by RPBE's"}, "formation_energy_eV": {"reaction": "2 CH4(g) → C2H6* + H2(g)", "rev-vdW-DF2": 0.51, "r²SCAN+rVV10": 0.6, "optB88-vdW": 0.46, "RPBE": 0.93, "range": "0.47 eV, 75% of their mean size (0.14 eV without RPBE)", "signs": "agree"}, "desorption": {"about": "Whole, by detailed balance with an ideal gas, assuming that every collision sticks with no barrier, on 15 sites a nm². It may react sooner. The adsorbate's atoms vibrate harmonically on a rigid slab, with imaginary modes and those under 50 cm⁻¹ raised to that, which understates the entropy of what is loosely bound.", "°C": [200, 300, 400], "rev-vdW-DF2_zero_point_change_on_adsorbing_eV": 0.01, "free_energy_of_adsorption_at_10_Pa_eV": {"rev-vdW-DF2": [0.74, 0.92, 1.1], "r²SCAN+rVV10": [0.73, 0.92, 1.1], "optB88-vdW": [0.68, 0.87, 1.04]}, "log10_rate_constant_per_s": {"rev-vdW-DF2": [12.0, 12.2, 12.3], "r²SCAN+rVV10": [12.0, 12.2, 12.3], "optB88-vdW": [11.5, 11.7, 11.9], "range": [0.5, 0.5, 0.4]}, "unbound_at_this_structure_or_too_weakly_bound_for_a_rate_in": ["RPBE"]}, "in_rev-vdW-DF2": {"bonded": "no bond to the slab", "bonds_to_the_slab_Å": "none, and the nearest contact is 3.21 Å", "own_bonds_Å": {"C1–H2": 1.1, "C1–H3": 1.1, "C1–H4": 1.1, "C1–C5": 1.53, "C5–H6": 1.1, "C5–H7": 1.1, "C5–H8": 1.1}, "bader_charge_e": -0.03, "bader_charges_e": {"C1": 0.03, "H2": -0.02, "H3": -0.01, "H4": -0.02, "C5": 0.03, "H6": -0.03, "H7": -0.01, "H8": -0.01}, "work_function_eV": {"clean": 5.15, "with_it": 5.08}, "largest_move_of_a_slab_atom_Å": 0.01, "wavenumbers_cm-1": "24 37 44 60 74 91 304 795 798 984 1174 1177 1358 1366 1441 1444 1449 1450 2930 2938 2978 2980 3005 3007", "structure_Å": "C1 0.00 0.00 3.54; H2 -0.96 -0.45 3.23; H3 -0.12 0.35 4.58; H4 0.17 0.89 2.91; C5 1.15 -1.00 3.41; H6 1.25 -1.35 2.37; H7 0.99 -1.88 4.04; H8 2.11 -0.55 3.70"}, "run_times": ["a search for a fragment's poses with the learned potential PET-MAD (116 atoms): 254 s on 16 vCPUs (AMD EPYC).", "relaxations with a learned potential, and not DFT (116 atoms): 15 s on one shared H100.", "rev-vdW-DF2 relaxation of a slab, 6 runs (108 to 116 atoms): 32 to 313 s each on 16 vCPUs (AMD EPYC).", "rev-vdW-DF2 single point on a slab, with a search for lower electronic states, 3 runs (108 to 116 atoms): 19 to 490 s each on 16 vCPUs (AMD EPYC).", "r²SCAN+rVV10 single point on a slab, with a search for lower electronic states, 2 runs (108 to 116 atoms): 115 to 191 s each on 16 vCPUs (AMD EPYC).", "optB88-vdW single point on a slab, with a search for lower electronic states, 2 runs (108 to 116 atoms): 45 to 79 s each on 16 vCPUs (AMD EPYC).", "RPBE single point on a slab, with a search for lower electronic states, 2 runs (108 to 116 atoms): 34 to 67 s each on 16 vCPUs (AMD EPYC).", "rev-vdW-DF2 force constants of an adsorbate by finite differences in the DFT code, 2 runs (116 atoms): 478 to 644 s each on 16 vCPUs (AMD EPYC)."]}